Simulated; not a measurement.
{"formula": "Na3MnOS3", "space_group": "Cmc2_1", "property": "magnetic ground state among collinear orders", "method": {"name": "r²SCAN", "program": "dft", "known_error": "On insulators without a U in our tests, it told rightly whether a magnet has a net moment or is an antiferromagnet in 124 of 135, missed measured ordered moments by 0.4 μB on average, and gave an order to 9 of 22 that really have none. Its competing phases and elements may have used any of our builds. Put on one zero, their energies agreed within 0.13 meV per atom in nine of ten, but about one magnetic run in fifty ended in another state."}, "notes": ["The moments are spins alone, and a site's is that within a sphere whose radius is about 0.4 of its atom's shortest bond."], "caution": "Some of these results are doubtful; see the notes after them.", "values": {"magnetic_order": "ferromagnetic", "kind_of_order_is_decided_in_this_method": true, "net_moment_μB_per_formula_unit": 2.0, "magnetisation_T": 0.14, "site_moments_μB": {"Mn": 1.52, "O": 0.05}, "list_of_orders": [{"order": "parallel spins", "energy_meV_per_magnetic_atom": 0}, {"order": "spins opposed in 1/4 of the Mn–Mn pairs at 5.60 Å and 1/4 at 5.74 Å", "energy_meV_per_magnetic_atom": 1.5}, {"order": "spins opposed in none of the Mn–Mn pairs at 5.60 Å and half at 5.74 Å", "energy_meV_per_magnetic_atom": 2.4}, {"order": "spins opposed in half of the Mn–Mn pairs at 5.60 Å and half at 5.74 Å", "energy_meV_per_magnetic_atom": 2.6}, {"order": "spins opposed in all of the Mn–Mn pairs at 5.60 Å and half at 5.74 Å", "energy_meV_per_magnetic_atom": 3.1}]}, "structure": {"cell": {"a": 9.606, "b": 11.672, "c": 5.896}, "sites": [["Na", "4a", 0, 0.1231, 0], ["Na", "8b", 0.2063, 0.3803, 0.0348], ["Mn", "4a", 0, 0.2959, 0.4259], ["O", "4a", 0, 0.3033, 0.1468], ["S", "4a", 0, 0.1185, 0.5195], ["S", "8b", 0.1846, 0.3712, 0.5511]], "relaxed_in": "r²SCAN", "starting_structure": "a calculated one from the Open Quantum Materials Database"}, "ground_state": {"method": "r²SCAN", "program": "dft", "energy_above_hull_meV_per_atom": 129}, "notes_on_the_results": {"notes": ["By their coarse meshes of k-points, the list's energies can be several meV off.", "This is the lowest state found from nine collinear starts. The list's distances and energies, per Mn, are from rougher runs with fewer k-points, on the structure relaxed from parallel spins. With the full k-points, and relaxed only where that promised a gain, the best other state of short period (spins opposed in none of the pairs at 5.60 Å and half at 5.74 Å) lies 2.6 meV per Mn higher. An order that turns over less often, as with two layers up and two down, or unevenly, as with one spin in four, lies closer to parallel spins, at +1.5 meV per Mn with the full k-points, but isn't counted as the best other state. The list leaves out further states, from +2.9 up.", "Without a U, the gap in r²SCAN of a compound with moments on an open d shell can be several times too narrow."]}}